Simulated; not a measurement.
{"formula": "Zr3Al3N", "space_group": "Fd-3m", "property": "vacancy", "of": {"defect": "N vacancy", "charge": 0}, "method": {"name": "r²SCAN supercell, relaxed in a fixed cell", "program": "dft", "known_error": "In 25 pure metals the vacancy's energy was 0.3 eV from the measured one on average and up to 1.1 eV off; no alloy or metallic compound was checked, and of magnetic compounds only two oxides, whose O vacancies were 0.3 and 0.9 eV too high."}, "notes": ["It is in a supercell of 56 atoms that repeats every 8.7 Å.", "In the compound the chemical potential of N is at most its element's, and wherever it is lower, the vacancy costs less by as much."], "values": {"formation_energy_with_its_atom_put_in_its_element_eV": 3.94, "the_same_with_no_atom_moved_eV": 4.19, "element_as": "N₂ molecules", "change_of_net_moment_muB": 0.0}, "structure": {"origin_choice": 2, "cell": {"a": 12.261}, "sites": [["Zr", "48f", 0.4402, 0.125, 0.125], ["Al", "16c", 0, 0, 0], ["Al", "32e", 0.2094, 0.2094, 0.2094], ["N", "16d", 0.5, 0.5, 0.5]], "relaxed_in": "r²SCAN", "starting_structure": "a calculated one from the Alexandria database"}, "ground_state": {"method": "r²SCAN", "program": "dft", "energy_above_hull_meV_per_atom": 38, "magnetic_order": "none"}, "notes_on_the_results": {"notes": ["Relaxing moves the nearest atoms: 6 Zr by 0.07 Å outwards.", "A learned potential (PET-OMat) gave DFT its first guess. It also pushed the atoms around this vacancy to look for other minima, and the lowest that it reached in that way led DFT to a higher form. Also relaxed: the same site from a pushed guess, 0.31 eV higher (its largest move is N's 2.58 Å and its shortest new contact is N–Zr at 2.29 Å). That comparison is only on the relaxation's coarser k-points."]}, "run_times": {"this_property": ["The learned potential PET-OMat, relaxations of a supercell with a vacancy (55 atoms, 1 defect position): 23 s on 16 vCPUs (AMD EPYC).", "r²SCAN relaxation in a fixed cell, 2 runs (55 atoms, 25 k-points): 23 s (5 steps) and 39 s (6 steps) on 16 vCPUs (AMD EPYC).", "r²SCAN relaxation in a fixed cell (56 atoms, 25 k-points, 4 steps): 4 s on one H100 GPU.", "r²SCAN single point, 2 runs (55 atoms): 37 s (25 k-points, spin-polarised) and 92 s (200 k-points) on 16 vCPUs (AMD EPYC).", "r²SCAN single point, 6 runs: from 10 s (28 atoms, 50 k-points) to 3.7 min (55 atoms, 25 k-points, spin-polarised) on 4 vCPUs, summing to 12 min.", "Together these used 1.8 vCPU-hours and 4 s of an H100.", "Its runs, timed or not, include those on the perfect crystal, but not any shared ones behind its element's energy."]}}